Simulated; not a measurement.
{"formula": "LuBi(BO3)2", "space_group": "R-3", "property": "point defect", "of": {"defect": "Lu vacancy"}, "method": {"name": "DD-RSH-CAM supercell at one k-point, with the atoms held where r²SCAN left them after a search in PBEsol, and corrected for its size", "program": "VASP 6.6.1, with our DFT code for the band gap and the permittivities, and pydefect 0.10.1 for the correction"}, "notes": ["Charges from +1 to −3 were calculated, in a supercell of 60 atoms whose images lie 9.5 Å apart. There, at one mean-value k-point, away from Γ, VASP relaxed 24 defect structures with PBEsol, and then, with r²SCAN, the best at each charge that the defect held. A relaxation stops, often at its first step in the second functional, once it is predicted to gain under 4 meV more in the first or 8 meV in the second, and that gain is counted. One that runs out of steps may have up to 50 meV left. The size correction (after Kumagai and Oba) uses a static permittivity of 17.0 to 19.6 by axis.", "VASP then ran DD-RSH-CAM on four of the defect's structures and on the perfect cell, with the atoms held. Those are the states that were stable in r²SCAN or might become so, and the hybrid hasn't tested any other charge. The valence-band top is the perfect cell's highest level, moved by r²SCAN's step from its k-point to the true top, and the gap of 6.5 eV is DD-RSH-CAM's by our DFT code. These values leave out spin–orbit coupling, which narrows the ground state's gap by 0.92 eV. DD-RSH-CAM's share of exact exchange falls from 100% at short range to 26% at long range, which is the inverse of the crystal's electronic permittivity, and is half way between at 0.3 Å.", "At a charge of −1 or above, the vacancy's holes can bond the anions around it in many ways. So further starting structures brought those anions together, or moved one towards the empty site. The most promising new structures, if any, were also relaxed in r²SCAN, and count where it finds them clearly lower. A still lower one isn't ruled out.", "Only the nearest neighbours are listed, so longer bonds may be left out.", "In our tests on nine oxides of Zn, Cd or main-group metals, DD-RSH-CAM's gap was always wider than the measured one, by 0.7 eV on average. So this gap may be too wide, and levels may lie nearer one edge or both than is given.", "The remaining notes are on the crystal's structure and ground state.", "With spin–orbit coupling a gap in r²SCAN is usually too narrow, so it needn't be nearer the real one than the gap without."], "caution": "Some of these results are doubtful; see the notes after them.", "values": {"host_band_gap_eV": 6.5, "stable_charges": null, "transition_levels": [{"charges": "+1/-1", "above_valence_band_eV": null, "below_conduction_band_eV": null}, {"charges": "-1/-3", "above_valence_band_eV": null, "below_conduction_band_eV": null}]}, "structure": {"cell": {"a": 5.025, "c": 16.617}, "sites": [["Lu", "3a", 0, 0, 0], ["Bi", "3b", 0, 0, 0.5], ["B", "6c", 0, 0, 0.2528], ["O", "18f", 0.0215, 0.2844, 0.7473]], "relaxed_in": "r²SCAN", "starting_structure": "a calculated one, made by putting other elements into a structure from the Materials Project or the Crystallography Open Database and relaxing it with the learned potential PET-OMat"}, "ground_state": {"method": "r²SCAN", "program": "our DFT code", "energy_above_hull_meV_per_atom": 11, "magnetic_order": "none"}, "notes_on_the_results": {"notes": ["As the Fermi level rises through the gap, the defect's charge seems to go from +1 to −1, then −3. (+1/−1) isn't settled, and came out 1.60 eV above the valence-band top and 4.89 eV below the conduction-band bottom. It takes more than one electron at once (negative U), and there the charge 0 lies 0.11 eV higher. (−1/−3) isn't settled: at a charge of −2, the search for a trapped hole found only one that has at most a quarter of its orbital on any one atom, and whose depth this method can't give. Such a carrier can still be a small polaron that one atom shares with its neighbours. By r²SCAN or r²SCAN+rVV10, with the self-interaction taken out, most that we examined had over two thirds of their orbital on seven atoms. Whatever that state's energy, the charges −1 and −3 cross 1.62 eV above the valence-band top and 4.88 eV below the conduction-band bottom. The charge of −1 may not be stable at all, since the state at a charge of −2 may lie lower.", "Counting from the valence-band top, the study from r²SCAN's energies, in HSE06's gap of 5.2 eV, has (+1/−1) unsettled at 0.35 eV; (−1/−3) unsettled at 1.08 eV. Not all of that study's levels are settled.", "At a charge of −3, its 6 nearest O (at first 2.22 Å away) move about 0.3 Å outwards. At a charge of −1, its 6 nearest O (at first 2.22 Å away) move by 0.2 to 0.4 Å outwards. At a charge of +1, one O atom nearby moves 1.7 Å, and then has 2 O at 1.43 to 1.48 Å.", "At a charge of +1, DD-RSH-CAM leaves a force of 2.7 eV/Å, net of any in the perfect cell, on an atom, so that state might gain up to some tenths of an eV by relaxing.", "The remaining notes are on the crystal's structure and ground state.", "Without spin–orbit coupling, a wide gap in r²SCAN of an oxide of Bi is typically within about 10% of the measured edge of absorption."], "on_the_method": {"known_error": "This sort of defect wasn't checked systematically, but donors' levels deeper than 0.1 eV were 0.4 eV from measured ones on average, and anion vacancies' 0.2 eV."}}, "run_times": {"this_property": ["Our DFT code, r²SCAN DFPT permittivity and Born charges with their ground state (10 atoms, 81 k-points, further k-points of its own for the field's response): 10 s on 16 vCPUs (AMD EPYC).", "Our DFT code, RPA@r²SCAN dielectric matrix at one q-point with its ground state (10 atoms, 4 k-points, 1,087 empty bands, 150 eV screening cutoff): 6 s on 16 vCPUs (AMD EPYC).", "Our DFT code, DD-RSH-CAM single point (10 atoms, 50 k-points): 18 s on 16 vCPUs (Intel Xeon).", "Our DFT code, DD-RSH-CAM's screened stand-in single point with band energies (10 atoms, 50 k-points, bands at 2 k-points): 27 s on 16 vCPUs (Intel Xeon).", "Our DFT code, r²SCAN single point (10 atoms, 81 k-points): 4 s on 4 vCPUs (Intel Xeon).", "Our DFT code, HSE06 single point with band energies (10 atoms, 50 k-points, bands at 2 k-points): 34 s on 16 vCPUs (Intel Xeon).", "Our DFT code, r²SCAN single point with band energies (10 atoms, 196 k-points, bands at 4 k-points): 22 s on 4 vCPUs (Intel Xeon).", "Our DFT code, r²SCAN DFPT Γ-point phonons, permittivity and Born charges with their ground state (10 atoms, 81 k-points, further k-points of its own for the field's response): 17 s on 16 vCPUs (Intel Xeon).", "pydefect, finite-size charge corrections, 42 runs: 2 to 6 s each on 4 vCPUs, summing to 2.0 min.", "Its runs, timed or not, include those on the perfect crystal, and the semilocal search for the defect's structures."]}}